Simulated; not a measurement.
{"formula": "BaB6", "space_group": "Pm-3m", "property": "relaxed structure and ground state", "method": {"name": "optB88-vdW", "program": "VASP 6.6.1", "in_general": "The crystal is relaxed with density functional theory in VASP, a plane-wave PAW code, using optB88-vdW, a nonlocal van der Waals functional, with spin. DFT starts from a learned potential's guess (PET-MAD or PET-OMat) where that lies near the starting structure, and from the starting structure too where the guess goes far. A few collinear magnetic orders are tried wherever a moment survives, and the relaxation keeps the starting symmetry unless such an order lowers it. All this is at 0 K, for perfectly ordered crystals, without zero-point energy, spin–orbit coupling or a Hubbard U. VASP gives the energies, forces and stresses, and our own optimiser moves the atoms and the cell, with the stress corrected for the finite cutoff."}, "structure": {"cell": {"a": 4.265}, "sites": [["Ba", "1a", 0, 0, 0], ["B", "6f", 0.2045, 0.5, 0.5]], "relaxed_in": "optB88-vdW", "starting_structure": "a measured one from the Crystallography Open Database", "before_relaxation": {"space_group": "Pm-3m", "cell": {"a": 4.268}, "sites": [["Ba", "1a", 0, 0, 0], ["B", "6f", 0.207, 0.5, 0.5]]}}, "values": {"volume_Å3_per_atom": 11.08, "density_g_per_cm3": 4.33, "formation_energy_eV_per_atom": -0.482, "band_gap_eV": 0.0, "magnetic_order": "none"}, "measured": ["Measured at an unlisted temperature: a = 4.268 Å (Comptes Rendus Hebdomadaires des Seances de l'Academie des Sciences 234, 2621, 1952; COD 1009052). The relaxed volume is 0.2% smaller. In the measured cell, the relaxed fractional coordinates put every atom within 0.02 Å of its measured place."], "notes_on_the_results": {"notes": ["Relaxed BaB₆: space group Pm-3m, 7 atoms in the primitive cell, 11.08 Å³ per atom, 4.33 g/cm³", "Neighbours: Ba has 24 B at 3.14 Å. B has 5 B (1 at 1.74 and 4 at 1.78 Å) and 4 Ba at 3.14 Å.", "Formation energy: −0.482 eV per atom, from bcc Ba (space group Im-3m) and α-rhombohedral B (space group R-3m).", "Magnetism: no moments survive from a start with parallel spins.", "Band gap (optB88-vdW): none, as the valence and conduction bands overlap, by at least 0.03 eV. The density of states at the Fermi level, averaged over about 0.1 eV, is 0.03 per eV per atom."]}, "run_times": {"this_calculation": ["VASP, optB88-vdW single point, 2 runs (7 atoms): 12 s (54 k-points, spin-polarised, light settings) and 18 s (256 k-points) on 16 vCPUs.", "The learned potential PET-OMat, finite-difference Hessian to precondition DFT's relaxation, 2 runs (7 atoms): 8 to 10 s each on 4 vCPUs (AMD EPYC).", "VASP, optB88-vdW relaxation, 2 runs (7 atoms, 3 steps): 30 s (108 k-points) and 40 s (256 k-points) on 16 vCPUs (AMD EPYC).", "VASP, optB88-vdW single point with band energies (7 atoms, 250 k-points, bands at 306 k-points): 53 s on 16 vCPUs (AMD EPYC).", "Together these used 42 vCPU-minutes."]}}